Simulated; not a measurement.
{"film": "amorphous In–Ga–Zn oxide (In:Ga:Zn = 1:2:1)", "defect": "one H in an oxygen vacancy", "method": "Plane-wave PAW DFT in VASP 6.6.1, with the potentials In_d, Ga_d_GW, Zn, O and H, at 450 eV, in a periodic amorphous cell of about 72 metal atoms, made self-consistent at the one k-point (¼, ¼, ¼). Each run begins with a rough one in PBEsol, which in a charged cell gives a BRMIX warning, as it starts from neutral atoms. Every run is a single point at a structure that r²SCAN relaxed in our DFT code, in a cell that a learned potential had quenched. A defect's structure is a minimum from a search about one site. It needn't be the lowest there, nor its charge the stable one. The cell has one defect for about 100 O, and a uniform background cancels any charge. Its O are matched to the perfect film's by the least movement, which also names any vacant site, and a distance from the defect is from the nearest of that site and its H. r²SCAN and LAK are meta-GGAs, and HSE06 is a screened hybrid. A shift is a core electron's binding energy, as XPS sees it, less its element's mean in the perfect cell. An initial-state shift has no hole, and is that of the depth of r²SCAN's 1s level, for the metals too. A shift with the hole comes from the cost in total energy of taking an electron from one atom's O 1s, In 3d, Ga 2p or Zn 2p shell and out of the cell, while the valence electrons relax, without spin, and the atoms and the other core electrons are held. That cost less the 1s level's depth is set against its mean over eight O, or two atoms of that metal, drawn at random from the perfect cell, and the difference is added to the initial-state shift. A defect's cell is aligned with the perfect one on the levels of the half of the atoms that lie furthest from the defect. The atoms described are any hydroxyl's O, the nearest metal to any H on metal and, where electrons are trapped, the nearby metal or pair of metals whose spheres gain most s electrons in r²SCAN. Beside an H, those must also match the metals that hold the electrons in our DFT code. If that leaves no O or no metal, the most changed one is added, which is that within 4 Å whose 1s level the defect moves most, up or down. In, Ga and Zn count as bonded to O within 2.65, 2.35 and 2.5 Å, and to H within 2.45, 2.2 and 2.25, and H to O within 1.3.", "film's_making": "The film is modelled by 8 cubic, periodic and stoichiometric cells of 171 atoms, with no surface and no hydrogen of their own. A learned potential cooled each from a melt, at 10 K/ps from 1,900 to 700 K, at no pressure. r²SCAN relaxed the cells to zero pressure, though a cube keeps a shear stress of about 1 GPa, and aged them: it put a vacancy (neutral, and +2) or a proton at each O, or a hydride beside each metal atom, relaxed, undid that and relaxed again, and kept any form that was over 0.04 eV lower with no O–O or metal–metal bond. A wider search can still find lower ones. A sputtered or ALD film isn't made so, and its structure may differ.", "known_errors": "An initial-state shift can have the wrong sign beside a defect: in our first 450 or so defects, r²SCAN's hole added 0.4 to 1.0 eV at a hydroxyl, and took 0.3 to 1.0 eV from a metal with trapped electrons, 0.2 ± 0.1 from a hydride's metal and 0.1 ± 0.2 from an O beside a vacancy. Beside a charged defect that was alone, with no free carriers, the shifts would be roughly 0.2 eV higher for each positive charge and lower for each negative one, which can be 100% of them, and that isn't added. The few drawn atoms leave the zero of the shifts with a hole unsure by about 0.04 eV, or 8% of a shift of 0.5 eV. In five defects' cells, a cutoff of 600 eV or four k-points moved r²SCAN's shifts by at most 0.01 eV, or 2% of their mean size. Between gases, such shifts were within about 5% of those of PySCF with all electrons, though each metal had only two or three gases. No larger cell was tried, and no second code has repeated a film.", "lab_check": "Against hydroxyls' measured O 1s shifts in eight crystalline hydroxides and oxyhydroxides, r²SCAN's were 14% (0.16 eV) off on average, mostly too small, which passes our bar of 25%. LAK's and HSE06's were 12% off. In amorphous InGaZnO₄, ZnGa₂O₄ and ZnAl₂O₄, seven separations of O 1s from a metal's line, less the same in that metal's own oxide, were 92% (0.23 eV) off in r²SCAN, which misses that bar, though the sources themselves scatter by 0.1 to 0.3 eV. The shifts of metal–metal bonds in GaSe and InSe had the right sign and were 33% too small, but are too few for a test. No shift at a vacancy or a hydride was checked.", "series": "XPS shifts: single H atoms in oxygen vacancies in amorphous In–Ga–Zn oxide (In:Ga:Zn = 1:2:1)", "cell": {"name": "cell 2, site 98", "atoms_with_no_defect": "In18 Ga36 Zn18 O99", "side_Å": 12.88, "film's_density_g/cm³": 5.66}, "charge": "+1", "hydrogen_is": "H on metal", "metals_about_the_vacant_site_in_the_perfect_film": "InGaZn", "atoms_within_4_Å_of_the_defect_or_described_below,_by_their_numbers_in_this_cell,_xyz_in_Å": "the vacant site: -0.01 0.55 -0.56; H 170: 0.00 0.00 0.00; Ga 20: -1.56 -0.40 -0.38; In 15: 1.32 -1.02 -0.98; O 95: 1.47 0.76 -2.25; O 144: -1.52 -0.31 -2.21; O 87: 1.26 1.41 1.66; Zn 67: -0.23 1.20 -3.00; O 99: -0.87 2.96 0.20; O 163: -1.64 -2.16 0.22; O 111: 1.18 -2.46 0.68; Ga 49: 0.91 2.95 0.62; O 82: -2.80 0.82 0.22; O 145: -0.89 -0.93 2.70; Ga 41: -0.45 -2.52 1.73; Zn 69: -1.66 3.33 -1.50; O 106: 0.60 -2.18 -2.51; O 140: 1.95 3.48 -0.82; Zn 54: 2.46 2.41 -2.30; O 158: -1.83 2.24 -3.19; Zn 55: -2.22 2.42 1.59; O 153: 3.39 -1.31 -0.95; Ga 44: -0.93 -1.65 -3.52; Ga 40: 2.98 0.91 2.17; O 81: 0.08 -0.20 -4.40", "atoms": [{"line": "O 1s of atom 95", "is": "the most changed O within 4 Å", "neighbours_(and_how_many_O_each_metal_has)": "Zn at 1.91 Å (4 O), Zn at 1.92 Å (4 O), In at 2.19 Å (4 O), Zn at 2.25 Å (4 O)", "from_the_defect_Å": 2.25, "in_the_perfect_film": "Zn at 1.94 Å (4 O), Zn at 1.96 Å (5 O), Zn at 1.96 Å (4 O), In at 2.37 Å (5 O)", "moved_from_there_Å": 0.38, "initial-state_shift_in_r²SCAN_eV": 0.07, "of_which_the_change_from_the_perfect_film_eV": 0.68, "shift_with_the_hole_eV": {"r²SCAN": -0.11, "LAK": -0.14, "HSE06": -0.14}}, {"line": "Ga 2p of atom 20", "is": "the nearest metal to an H on metal", "neighbours": "O at 1.84, 1.84 and 1.86 Å; H at 1.66 Å; nearest metal In at 3.01 Å", "from_the_defect_Å": 1.66, "in_the_perfect_film": "O at 1.82, 1.83, 1.86 and 1.87 Å; nearest metal Zn at 2.88 Å", "moved_from_there_Å": 0.2, "initial-state_shift_in_r²SCAN_eV": 0.3, "of_which_the_change_from_the_perfect_film_eV": 0.63, "shift_with_the_hole_eV": {"r²SCAN": 0.07, "LAK": 0.04, "HSE06": 0.08}}], "other_atoms_within_4_Å": {"columns": "the atom (and its neighbours), its distance from the defect in Å, its initial-state shift in r²SCAN, and the change in that from the perfect film, in eV", "rows": ["In 15 (4 O and 1 H, was 5 O) 1.93 0.33 0.36", "O 144 (Ga2Zn2) 2.39 -0.08 0.28", "O 87 (InGa2) 2.51 0.03 0.13", "Zn 67 (4 O, was 5 O) 2.53 0.47 0.33", "O 99 (GaZn2) 2.68 0.10 0.32", "O 163 (Ga2Zn) 2.72 0.11 0.29", "O 111 (In2GaZn) 2.81 0.33 0.07", "Ga 49 (4 O) 2.83 0.09 0.02", "O 82 (Ga2Zn) 2.91 0.15 0.08", "O 145 (Ga3) 2.99 0.26 0.06", "Ga 41 (5 O) 3.09 0.09 0.13", "Zn 69 (4 O) 3.37 0.62 0.36", "O 106 (InGaZn) 3.38 -0.42 0.01", "O 140 (Ga2Zn) 3.54 0.26 0.10", "Zn 54 (4 O) 3.55 -0.07 0.14", "O 158 (GaZn3) 3.62 0.52 0.19", "Zn 55 (5 O, was 4 O) 3.62 -0.10 0.19", "O 153 (In2Ga) 3.76 0.32 0.01", "Ga 44 (6 O, was 5 O) 3.80 -0.25 0.04", "Ga 40 (5 O) 3.80 -0.26 0.04", "O 81 (InGaZn2) 3.91 -0.25 0.24"]}, "initial-state_shifts_in_r²SCAN_of_the_cell's_98_O": {"mean_change_from_the_perfect_film_of_the_13_within_4_Å_eV": 0.19, "greatest_eV": {"here": 0.85, "at_the_same_sites_in_the_perfect_film": 0.82}, "number_over_+0.8_eV": {"here": 2, "at_the_same_sites_in_the_perfect_film": 1}}, "rough_addition_to_the_shifts_beside_the_defect_if_it_were_alone,_with_no_background_or_free_carriers,_as_a_point_charge_in_the_film's_calculated_static_permittivity_eV": 0.21, "mean_seconds_for_one_hole_on_16_vCPUs,_with_the_last_two_starting_from_r²SCAN's_orbitals": {"the start in PBEsol": 264, "r²SCAN": 466, "LAK": 448, "HSE06": 2764}, "run_times": ["r²SCAN ground state, with core levels and field gradients, in VASP, 2 runs (171 atoms): 719 to 745 s each on 16 vCPUs (AMD EPYC).", "single points with a core hole in r²SCAN, then LAK, then HSE06, in VASP, 2 runs (171 atoms): 3,821 to 4,067 s each on 16 vCPUs (AMD EPYC, Intel Xeon).", "LAK ground state, with core levels and field gradients, in VASP (171 atoms): 1,036 s on 16 vCPUs (Intel Xeon).", "HSE06 ground state, with core levels and field gradients, in VASP (171 atoms): 2,461 s on 16 vCPUs (Intel Xeon)."]}